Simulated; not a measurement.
{"formula": "BaPd4Bi12", "space_group": "Im-3", "property": "plasma frequency and Fermi velocity", "method": {"name": "r²SCAN+rVV10", "program": "The DFT code and BoltzTraP2 26.3.1", "known_error": "In our tests on 28 metals, its plasma frequencies missed the measured ones by 13% in the median and were mostly too high, most of all in the magnets Fe and FeSn, at 1.7 and 2.6 times the measured."}, "notes": ["BoltzTraP2 interpolated the bands from 3513 irreducible k-points. The sums over the Fermi surface are at 300 K, without spin–orbit coupling. The plasma frequency is Drude's, unscreened. All electrons are taken to have one mean free path λ, which isn't calculated. Correlations that make electrons heavier are left out."], "values": {"plasma_frequency_eV": 3.86, "rms_fermi_velocity_1e5_m_per_s": 5.38, "resistivity_times_mean_free_path_1e-16_ohm_m2": 19.4}, "structure": {"cell": {"a": 9.919}, "sites": [["Ba", "2a", 0, 0, 0], ["Pd", "8c", 0.25, 0.25, 0.25], ["Bi", "24g", 0, 0.1601, 0.3417]], "relaxed_in": "r²SCAN+rVV10", "starting_structure": "a calculated one from the Alexandria database"}, "ground_state": {"method": "r²SCAN+rVV10", "program": "dft", "energy_above_hull_meV_per_atom": 6, "magnetic_order": "none"}, "notes_on_the_results": {"notes": ["On their own k-mesh, these sums have 0.57 states per eV and atom at the Fermi level."]}, "run_times": {"this_property": ["r²SCAN+rVV10 single point with band energies, 17 runs (17 atoms, 5×5×5 k-mesh): from 8 s (bands at 18 k-points) to 2.0 min (bands at 879 k-points) on 16 vCPUs, summing to 16 min.", "BoltzTraP2, band interpolation and Boltzmann transport, 6 runs (17 atoms, 6 bands): from 3 s (18 irreducible k-points) to 22 s (1,269 irreducible k-points) on 4 vCPUs (AMD EPYC), summing to 49 s.", "BoltzTraP2, band interpolation and Boltzmann transport (17 atoms, 6 bands, 3,513 irreducible k-points): 1.9 min on 32 vCPUs (AMD EPYC).", "Together these used 5.4 vCPU-hours."]}}